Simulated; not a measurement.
{"formula": "Ba5ScSe6", "space_group": "C2/m", "property": "orbital make-up of the electronic states", "method": {"name": "r²SCAN+rVV10, with Löwdin's projections of the states", "program": "our DFT code", "known_error": "In our tests on 61 crystals, our DFT code and VASP agreed within 0.05 eV on a centre and 1 point on a share nine times in ten, but another choice of orbitals often changes a share by 10 to 60% of itself, and typically moves a centre by 0.1 eV, or by 0.3 for an early metal's d and 0.7 for a metal's p."}, "notes": ["Our DFT code projects the states on free atoms' orbitals, made orthogonal by Löwdin's method, and our own script averages over energy, so counts and shares are approximate.", "A shell's centre is the mean energy of the middle 80% of its filled states, over all its element's atoms, and its marks are the means around their 10% and 90% points. Its count includes its share of the bonds, so a formally empty shell has one too.", "Energies are from the Fermi level, and states are counted down to −17 eV. A shell may have gaps between its marks, so its centre is a mean and needn't be a level. Weight in a distant band can pull a mark far out, and the centre too.", "Densities of states are of both spins, and are converged to about 5%, except beside narrow peaks and in dips. Those at the Fermi level are averaged over about 0.1 eV, so beside a steep edge they take in its tail.", "The rest of the states lies in shells that aren't named, such as most elements' outer s, or in no orbital, as between the atoms. Most metals' empty p shells aren't projected on, so their neighbours' counts and shares take in part of that weight.", "The empty d shell of Ba is projected on for the shares, and not for the counts.", "The d shells of Ba and Sc are wide enough to take in part of the neighbours' states, so their weight in the filled states and at the Fermi level can be too high.", "These states are calculated without spin–orbit coupling, which would split Ba 5p and Se 4p."], "values": {"filled_shells": {"Ba 5p": {"electrons_per_atom": 6.0, "centre_eV": -14.38, "lower_mark_eV": -15.1, "upper_mark_eV": -13.2}, "Sc 3d": {"electrons_per_atom": 1.6, "centre_eV": null, "lower_mark_eV": null, "upper_mark_eV": -0.2}, "Se 4p": {"electrons_per_atom": 5.3, "centre_eV": -3.64, "lower_mark_eV": -4.6, "upper_mark_eV": -2.9}}, "states_at_the_fermi_level_per_eV_per_atom": 0.27, "mean_states_per_eV_per_atom_in_ranges_from_the_fermi_level": {"−1.5 to 0 eV": 0.056, "−0.3 to 0 eV": 0.2, "0 to 0.3 eV": 0.41, "0 to 1.5 eV": 0.82}, "shares_at_the_fermi_level_percent": {"Ba 5d": 57, "Sc 3d": 33, "Se 4p": 5, "the rest": 4}, "states_at_the_fermi_level_per_eV_per_atom_of_its_element": {"Ba 5d": 0.37, "Sc 3d": 1.05, "Se 4p": 0.029}}, "structure": {"cell": {"a": 7.846, "b": 13.549, "c": 7.807, "beta": 109.67}, "sites": [["Ba", "2a", 0, 0, 0], ["Ba", "4g", 0, 0.3277, 0], ["Ba", "4h", 0, 0.1653, 0.5], ["Sc", "2d", 0, 0.5, 0.5], ["Se", "4i", 0.2802, 0, 0.7314], ["Se", "8j", 0.2249, 0.3503, 0.7268]], "relaxed_in": "r²SCAN+rVV10", "starting_structure": "a calculated one from the Alexandria database"}, "ground_state": {"method": "r²SCAN+rVV10", "program": "our DFT code", "energy_above_hull_meV_per_atom": 88, "magnetic_order": "none"}, "notes_on_the_results": {"notes": ["Part of Sc 3d lies far down, among the s bands, which pull its lower mark down to −7.7 eV, and can pull its centre too, which comes out at −3.35 eV, so neither is given as a value.", "Within 1.5 eV of the Fermi level the density of states, per eV and atom and averaged over about 0.1 eV, is highest (1.50) at +1.05 eV. It stays above half of that from +0.88 to +1.48 eV. Unaveraged, it is under 0.002, as in a gap or a very light band, from about −2.54 to −0.54 eV.", "The remaining notes are on the crystal's structure and ground state.", "The ground state's Fermi level lies about 0.5 eV above a gap of about 2.0 eV, with 1 electron between them for every 12 atoms."]}, "run_times": {"this_property": ["Our DFT code, r²SCAN+rVV10 single point with density of states, 2 runs (12 atoms, 180 k-points, 900-point k-mesh for the density of states): 2.0 to 2.1 min each on 16 vCPUs (Intel Xeon).", "Of these, the runs added for the analysis of the shells (methods run: r²SCAN+rVV10) used 32 vCPU-minutes.", "Of these, the runs added for the analysis of the Fermi level (methods run: r²SCAN+rVV10) used 34 vCPU-minutes.", "A calculation may also rest on runs that weren't added for it."]}}